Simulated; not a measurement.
{"formula": "LaCoS3", "space_group": "Pnma", "property": "relaxed structure and formation energy", "method": {"name": "r²SCAN", "program": "dft", "known_error": "On compounds other than oxides and halides in our tests, it missed measured formation enthalpies by 0.06 eV per atom and volumes by 1.6% on average. Its competing phases and elements may have used one too. Put on one zero, their energies agreed within 0.13 meV per atom in nine of ten, but about one magnetic run in fifty ended in another state."}, "notes": ["A learned potential took the relaxation's first steps, and DFT finished it. No distortion of lower symmetry was looked for, except any that an order of spins or orbitals brings, so the crystal may be unstable against one.", "The hull is built from a list of measured and predicted phases of these elements, in the same method. Most of those were relaxed by a learned potential and then loosely by DFT, which in a few left the potential's cell as it was.", "In our tests the cohesive energies of 22 transition metals missed by 0.4 eV per atom on average, and a compound carries its elements' errors in proportion.", "A label such as S1 counts that element's sites, in the structure's order.", "Our list of phases has no other structure of this formula, so none was compared."], "caution": "Some of these results are doubtful; see the notes after them.", "values": {"formation_energy_eV_per_atom": -1.45, "energy_above_hull_meV_per_atom": 71, "cohesive_energy_eV_per_atom": 4.95, "band_gap_eV": 0.36, "gap_is_direct": false, "least_direct_gap_eV": 0.47, "density_g_per_cm3": 5.25, "volume_Å3_per_atom": 18.6, "magnetic_order": "none", "dimensions_of_bonding": 3, "is_polar": false, "nearest_neighbours_Å": {"Co–S": 2.23, "La–S": 2.93}, "neighbours": {"La": "9 S at 2.93 to 3.24 Å, 1 Co at 3.42 Å and 2 La at 3.70 Å", "Co": "6 S at 2.23 to 2.35 Å, 2 Co at 3.36 Å and 1 La at 3.42 Å [CoS₆ octahedron, angles 76 to 105°]", "S1": "1 Co at 2.31 Å and 4 La (2 at 2.94 and 2 at 2.95 Å)", "S2": "2 Co at 2.35 Å (104° apart) and 3 La (2 at 2.93 and 1 at 3.02 Å)", "S3": "3 Co (1 at 2.23 and 2 at 2.34 Å) and 2 La at 3.15 and 3.24 Å"}, "lowest_mixture_of_other_formulas": [{"formula": "Co3S4", "space_group": "Fd-3m", "share_of_atoms": 0.467, "formation_energy_eV_per_atom": -0.541, "structure_is_from": "the Materials Project"}, {"formula": "La2S3", "space_group": "Pnma", "share_of_atoms": 0.292, "formation_energy_eV_per_atom": -2.517, "structure_is_from": "the Materials Project"}, {"formula": "La10S19", "space_group": "P4_2/n", "share_of_atoms": 0.242, "formation_energy_eV_per_atom": -2.214, "structure_is_from": "the Materials Project"}], "energy_above_that_mixture_meV_per_atom": 71}, "structure": {"cell": {"a": 7.717, "b": 3.703, "c": 13.017}, "sites": [["La", "4c", 0.0943, 0.25, 0.17], ["Co", "4c", 0.3383, 0.25, 0.9506], ["S", "4c", 0.1972, 0.25, 0.7939], ["S", "4c", 0.3297, 0.25, 0.5011], ["S", "4c", 0.4941, 0.25, 0.0951]], "relaxed_in": "r²SCAN", "before_relaxation": {"source": "a calculated one from the Alexandria database", "space_group": "Pnma", "cell": {"a": 7.686, "b": 3.721, "c": 12.979}, "sites": [["La", "4c", 0.0979, 0.25, 0.1696], ["Co", "4c", 0.3354, 0.25, 0.9512], ["S", "4c", 0.1929, 0.25, 0.7931], ["S", "4c", 0.3318, 0.25, 0.5004], ["S", "4c", 0.497, 0.25, 0.0933]]}}, "notes_on_the_results": {"notes": ["With a gap as narrow as this crystal's, r²SCAN can put the wrong valley lowest, as it does in Ge.", "Through its 9 S, La shares faces with 4 La and 1 Co, edges with 2 La and 4 Co, and corners with 4 La and 5 Co. Through its 6 S, Co shares a face with 1 La, edges with 4 La and 4 Co, and corners with 5 La.", "The formation energy is relative to double hcp La, ferromagnetic fcc Co (lower in r²SCAN than its usual form) and orthorhombic S₈.", "No lower state came from starting with parallel or opposed spins.", "The band gap is indirect, from Γ to a point near k = (0, 0.31, 0.45). The least direct gap lies at Γ. Here k is in the reciprocal axes of the conventional cell.", "In r²SCAN, a gap as narrow as this crystal's is often half the real one, or less."]}, "run_times": {"relaxation_and_ground_state": ["The learned potential PET-OMat, first guess at the structure, which DFT may not use (20 atoms): 7 s on 4 vCPUs (AMD EPYC).", "r²SCAN single point, 6 runs (20 atoms): from 9 s (36 k-points, light settings) to 37 s (24 k-points, spin-polarised) on 4 vCPUs (AMD EPYC), summing to 2.1 min.", "r²SCAN single point, 6 runs (spin-polarised, light settings): from 21 s (20 atoms, 84 k-points) to 77 s (40 atoms, 48 k-points) on 16 vCPUs (AMD EPYC), summing to 3.6 min.", "r²SCAN relaxation, 3 runs (20 atoms, 6 steps): from 13 s (60 k-points) to 85 s (84 k-points, spin-polarised) on 16 vCPUs (AMD EPYC), summing to 3.0 min.", "r²SCAN single point with band energies (20 atoms, 56 k-points, bands at 97 k-points): 20 s on 16 vCPUs (AMD EPYC).", "r²SCAN single point with band energies, 2 runs (20 atoms, 56 k-points): 24 s (bands at 14 k-points) and 25 s (bands at 10 k-points) on 4 vCPUs (AMD EPYC).", "Together these used 2.0 vCPU-hours."]}}